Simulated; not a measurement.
{"formula": "Ba2Cm(BO3)2Cl", "space_group": "P2_1/m", "property": "electric field gradients and quadrupole couplings", "method": {"name": "r²SCAN", "program": "dft", "known_error": "In our tests on 74 crystals, none a known magnet or with a U, 83 quadrupole couplings lay typically 10% from the measured ones, but small ones can be far off, and in four salts with nearly degenerate d orbitals Fe's Mössbauer splittings were mostly 1.6 to 3 times too large."}, "notes": ["The gradients are for atoms at rest. Vzz is the tensor's principal value of largest size. A coupling is the size of eQVzz/h, for the isotope's tabulated quadrupole moment Q (Stone, IAEA, INDC(NDS)-0833, 2021). A site's number counts its element's sites in the structure's order.", "Spin–orbit coupling is left out, which can move the gradients at and beside Cm. In our tests it moved some heavy elements' by next to nothing, and Bi's in Bi₂Se₃ by over half.", "The gradients are those of the magnetic state, whose order, uneven filling of the orbitals or slight distortion can give a site a gradient or an asymmetry that the structure's symmetry forbids. Where it makes a site's atoms differ, the largest is given. An NQR line leaves out the hyperfine field of that order, which would split it.", "The remaining notes are on the crystal's structure and ground state.", "Nearly all the compounds of Cm from which the hull is built are copies of like elements' compounds, so a missing competing phase is likelier than usual.", "The gap in r²SCAN is typically 20 to 30% too narrow, by our tests.", "With spin–orbit coupling a gap in r²SCAN is usually too narrow, so it needn't be nearer the real one than the gap without.", "r²SCAN can choose the wrong magnetic order, or give one to a crystal that really has none."], "caution": "Some of these results are doubtful; see the notes after them.", "values": {"sites": {"Ba1": {"Vzz_1e21_V_per_m2": 13.7, "asymmetry": 0.91, "isotope": "137Ba", "quadrupole_coupling_size_MHz": 78.2, "highest_NQR_line_MHz": 44.2}, "Ba2": {"Vzz_1e21_V_per_m2": -17.0, "asymmetry": 0.64, "isotope": "137Ba", "quadrupole_coupling_size_MHz": 96.9, "highest_NQR_line_MHz": 51.6}, "Cm": {"Vzz_1e21_V_per_m2": null}, "B1": {"Vzz_1e21_V_per_m2": 2.67, "asymmetry": 0.14, "isotope": "11B", "quadrupole_coupling_size_MHz": 2.62, "highest_NQR_line_MHz": 1.31}, "B2": {"Vzz_1e21_V_per_m2": 2.61, "asymmetry": 0.17, "isotope": "11B", "quadrupole_coupling_size_MHz": 2.56, "highest_NQR_line_MHz": 1.29}, "O1": {"Vzz_1e21_V_per_m2": -5.31, "asymmetry": 0.66, "isotope": "17O", "quadrupole_coupling_size_MHz": 3.28, "highest_NQR_line_MHz": 0.92}, "O2": {"Vzz_1e21_V_per_m2": -5.41, "asymmetry": 0.65, "isotope": "17O", "quadrupole_coupling_size_MHz": 3.35, "highest_NQR_line_MHz": 0.939}, "O3": {"Vzz_1e21_V_per_m2": -5.13, "asymmetry": 0.79, "isotope": "17O", "quadrupole_coupling_size_MHz": 3.18, "highest_NQR_line_MHz": 0.869}, "O4": {"Vzz_1e21_V_per_m2": -4.99, "asymmetry": 0.77, "isotope": "17O", "quadrupole_coupling_size_MHz": 3.09, "highest_NQR_line_MHz": 0.848}, "Cl": {"Vzz_1e21_V_per_m2": -1.45, "asymmetry": 0.7, "Vzz_axis": "at 71° to its shortest bond (to Ba)", "isotope": "35Cl", "quadrupole_coupling_size_MHz": 2.87, "highest_NQR_line_MHz": 1.55}}}, "structure": {"cell": {"a": 6.533, "b": 5.361, "c": 11.484, "beta": 95.65}, "sites": [["Ba", "2e", 0.0958, 0.25, 0.2118], ["Ba", "2e", 0.3396, 0.25, 0.5718], ["Cm", "2e", 0.3455, 0.25, 0.9093], ["B", "2e", 0.6263, 0.25, 0.2814], ["B", "2e", 0.7898, 0.25, 0.9215], ["O", "2e", 0.4741, 0.25, 0.3556], ["O", "2e", 0.9876, 0.25, 0.8968], ["O", "4f", 0.2868, 0.5304, 0.7538], ["O", "4f", 0.3199, 0.5305, 0.0694], ["Cl", "2e", 0.8484, 0.25, 0.5829]], "relaxed_in": "r²SCAN", "starting_structure": "a guess, made by putting other elements into another crystal's structure, with its cell estimated from like compounds, by learned potentials and a fit to DFT's volumes"}, "ground_state": {"method": "r²SCAN", "program": "dft", "energy_above_hull_meV_per_atom": 0, "magnetic_order": "antiferromagnetic"}, "notes_on_the_results": {"notes": ["In 10²¹ V/m², Vzz comes out as −11.2 (asymmetry 0.72) at Cm. That isn't given as a value, since the f shell may be partly filled, and this calculation can't be relied on for which of its orbitals are filled.", "By Löwdin's projections, Cl's p orbital along the axis of Vzz holds 1.85 electrons, and the two across it 1.83 each on average. These counts move charge from anions to cations, so they compare only between sites with like neighbours, and to about 0.03 electron. In our tests an imbalance of under 0.2 electron followed the gradient poorly.", "Where the asymmetry is near 1, Vzz's sign and axis say little."]}, "run_times": {"this_property": ["r²SCAN single point with electric field gradients (24 atoms, 108 k-points, spin-polarised): 92 s on 16 vCPUs (Intel Xeon).", "r²SCAN single point (24 atoms, 108 k-points, spin-polarised): 80 s on 16 vCPUs (Intel Xeon).", "Together these used 46 vCPU-minutes."]}}